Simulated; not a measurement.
{"formula": "Na2InTiS4", "space_group": "P2/m", "property": "magnetic ground state among collinear orders", "method": {"name": "r²SCAN", "program": "dft", "known_error": "On insulators without a U in our tests, it told rightly whether a magnet has a net moment or is an antiferromagnet in 124 of 135, missed measured ordered moments by 0.4 μB on average, and gave an order to 9 of 22 that really have none. Its competing phases and elements may have used any of our builds. Put on one zero, their energies agreed within 0.13 meV per atom in nine of ten, but about one magnetic run in fifty ended in another state."}, "notes": ["The moments are spins alone, and a site's is that within a sphere whose radius is about 0.4 of its atom's shortest bond."], "caution": "Some of these results are doubtful; see the notes after them.", "structure": {"cell": {"a": 6.578, "b": 3.714, "c": 6.901, "beta": 108.36}, "sites": [["Na", "1a", 0, 0, 0], ["Na", "1e", 0.5, 0.5, 0], ["In", "1f", 0, 0.5, 0.5], ["Ti", "1g", 0.5, 0, 0.5], ["S", "2m", 0.2493, 0, 0.7156], ["S", "2n", 0.274, 0.5, 0.2862]], "relaxed_in": "r²SCAN", "starting_structure": "a calculated one from the Alexandria database"}, "values": {"magnetic_order": "antiferromagnetic", "kind_of_order_is_decided_in_this_method": true, "net_moment_μB_per_formula_unit": 0.0, "site_moments_μB": {"Ti": [0.77, -0.77]}, "list_of_orders": [{"order": "the ground state's order (spins opposed in half of the Ti–Ti pairs at 3.71 Å, all at 6.57 Å and none at 6.91 Å)", "energy_meV_per_magnetic_atom": -26}, {"order": "spins opposed in all of the Ti–Ti pairs at 3.71 Å, none at 6.57 Å and none at 6.91 Å", "energy_meV_per_magnetic_atom": -19.1}, {"order": "spins opposed in none of the Ti–Ti pairs at 3.71 Å, all at 6.57 Å and none at 6.91 Å", "energy_meV_per_magnetic_atom": -17.6}, {"order": "spins opposed in all of the Ti–Ti pairs at 3.71 Å, all at 6.57 Å and all at 6.91 Å", "energy_meV_per_magnetic_atom": -15.7}, {"order": "parallel spins", "energy_meV_per_magnetic_atom": 0}]}, "ground_state": {"method": "r²SCAN", "program": "dft", "energy_above_hull_meV_per_atom": 31}, "notes_on_the_results": {"notes": ["By their coarse meshes of k-points, the list's energies can be several meV off.", "Spins are opposed in half of the Ti–Ti pairs at 3.71 Å. The spins form (210) layers 2.4 Å apart, two up and two down.", "This is the lowest state found from 13 collinear starts. The list's distances and energies, per Ti, are from rougher runs with fewer k-points, on the structure relaxed from parallel spins. With the two compared states relaxed and with the full k-points, this state lies 10.9 meV per Ti below parallel spins. The list leaves out further states, from −15.2 up.", "Calculated moments can open a gap as narrow as this crystal's in one that is really a metal, as r²SCAN's do in TaSe₂, though a real gap may also be wider."]}}